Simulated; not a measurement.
{"material": "amorphous H₃₉Si₂₂N₂₁C₁₈ at 2.007 g/cm³", "nominal_atomic_percent": {"C": 18.0, "H": 39.0, "N": 21.0, "Si": 22.0}, "how_its_cells_were_made": "Learned potentials (NEPs) cooled 6 melts of about 138 atoms (starting temperature 3400 to 4000 K) at 7.4 to 35 K/ps, at the stated density. Of several coolings of each, the amorphous one of lowest energy was annealed by the learned potential PET-MAD. The amorphous ones were 5 from NEP89 and 1 from the NEP fitted to PBEsol. VASP, in r²SCAN+rVV10 without spin, then relaxed each glass's atoms at 0 K. Springs hindered gas molecules from forming while it was hot. The density is an input. So fast a quench leaves far more dangling bonds than a real film has, and the composition may really crystallise or unmix.", "remarks": ["Some of these results are doubtful; see the notes after them."], "cell": "Number 5 of 6. One cell's values scatter about the glass's.", "atoms_in_the_cell": {"C": 25, "H": 55, "N": 29, "Si": 31}, "structure": {"method": "A learned potential's quench, last relaxed in r²SCAN+rVV10 by our DFT code.", "cubic_cell_side_angstrom": 11.054, "positions_angstrom": {"C": [[7.77, 9.46, 9.1], [6.13, 8.95, 6.1], [9.72, 10.52, 10.31], [9.79, 4.28, 2.29], [4.89, 9.49, 5.7], [2.88, 3.68, 7.74], [0.54, 0.42, 4.63], [3.96, 4.74, 7.49], [0.89, 5.11, 5.16], [4.58, 9.88, 8.76], [1.31, 5.52, 1.22], [3.53, 6.18, 7.73], [8.44, 6.12, 10.37], [5.02, 8.19, 2.99], [3.57, 2.71, 3.34], [0.75, 3.01, 10.42], [9.67, 5.65, 10.65], [1.36, 7.58, 9.99], [7.86, 2.47, 0.01], [4.63, 6.84, 3.56], [8.69, 9.39, 10.34], [9.23, 2.26, 6.8], [3.92, 3.18, 4.56], [10.04, 7.9, 6.96], [10.04, 1.75, 7.73]], "H": [[9.96, 3.34, 1.75], [9.42, 2.0, 5.76], [1.52, 10.33, 7.19], [1.31, 6.72, 9.32], [9.13, 7.6, 7.5], [10.88, 1.11, 7.48], [6.82, 6.79, 6.21], [1.97, 8.35, 9.5], [3.62, 6.55, 3.26], [3.2, 3.29, 5.36], [4.83, 4.53, 8.11], [0.12, 5.62, 4.57], [0.91, 7.61, 4.65], [8.66, 1.44, 2.81], [10.42, 10.46, 0.09], [9.54, 4.8, 6.1], [9.9, 1.96, 8.78], [4.65, 6.85, 4.66], [1.16, 2.04, 10.12], [2.15, 1.12, 8.41], [8.31, 9.84, 8.23], [0.89, 2.59, 3.09], [0.73, 5.27, 6.22], [0.5, 3.56, 9.51], [6.73, 6.3, 8.1], [1.61, 5.47, 2.29], [6.16, 8.38, 7.03], [10.29, 10.47, 9.38], [10.88, 2.81, 10.96], [10.28, 4.19, 3.25], [10.43, 8.79, 7.45], [0.35, 7.97, 10.12], [7.63, 3.38, 0.57], [2.28, 4.0, 8.6], [4.32, 4.66, 6.47], [3.84, 10.26, 9.48], [10.37, 1.5, 2.24], [7.41, 8.46, 8.83], [2.17, 3.63, 6.9], [1.11, 1.27, 5.03], [4.63, 8.8, 8.95], [4.27, 6.88, 7.35], [0.85, 4.04, 4.94], [3.4, 6.37, 8.8], [2.58, 6.41, 7.24], [10.77, 7.1, 7.08], [10.66, 0.34, 5.19], [8.71, 4.37, 2.45], [9.23, 0.44, 10.34], [9.23, 8.43, 10.34], [10.15, 5.04, 9.88], [8.89, 2.57, 10.72], [1.89, 5.47, 4.89], [7.78, 1.61, 0.68], [6.11, 8.3, 3.08]], "N": [[1.73, 0.54, 1.9], [6.57, 4.98, 4.39], [2.22, 9.98, 6.54], [2.83, 9.9, 3.73], [6.29, 2.53, 3.37], [8.55, 4.9, 6.31], [7.97, 8.99, 2.25], [7.27, 6.29, 2.07], [7.4, 3.82, 8.66], [3.91, 9.87, 0.99], [8.12, 0.6, 2.94], [10.1, 7.23, 2.07], [10.46, 10.05, 2.48], [5.15, 4.54, 1.83], [6.39, 10.77, 0.11], [8.93, 9.73, 4.82], [5.99, 5.53, 10.54], [6.38, 2.98, 6.32], [3.79, 6.88, 0.62], [6.25, 8.14, 0.3], [3.52, 4.07, 10.76], [5.42, 10.98, 2.95], [6.79, 0.57, 5.42], [6.61, 1.11, 8.51], [4.67, 1.76, 0.88], [8.71, 7.02, 4.4], [4.3, 1.01, 7.0], [0.37, 8.45, 4.4], [1.6, 8.52, 1.67]], "Si": [[5.83, 3.47, 4.78], [4.73, 8.28, 1.14], [5.9, 5.62, 2.96], [6.73, 2.51, 9.59], [2.51, 10.02, 2.0], [6.01, 1.33, 6.81], [7.64, 5.97, 5.33], [3.93, 10.29, 7.0], [4.46, 2.59, 10.33], [4.56, 9.71, 3.93], [8.45, 7.36, 2.71], [2.12, 2.26, 2.3], [5.11, 0.1, 1.21], [10.49, 5.7, 1.29], [0.23, 0.49, 2.79], [4.55, 5.28, 0.36], [9.71, 8.25, 5.18], [7.54, 10.09, 5.89], [8.86, 10.15, 3.13], [6.29, 10.6, 9.34], [7.4, 9.4, 0.61], [1.96, 3.85, 0.51], [7.88, 3.5, 7.04], [5.02, 2.85, 2.22], [3.4, 1.92, 8.22], [0.11, 8.5, 2.51], [1.62, 9.99, 4.92], [6.62, 0.9, 3.73], [2.06, 7.14, 0.61], [7.13, 5.41, 9.21], [7.02, 6.6, 0.39]]}}, "density": {"method": "It's an input.", "g_per_cm3": 2.01}, "pressure": {"method": "The static pressure at that density, in r²SCAN+rVV10 by our DFT code.", "known_error": "It was within 1.5 GPa of VASP's in 19 films. It depends on the quench, and isn't a prediction of a deposited film's stress.", "gpa": -0.4}, "thermal_conductivity": {"method": "Calculated by the harmonic theory of Allen and Feldman, in r²SCAN+rVV10 without spin, by our plane-wave PAW DFT code. That relaxed the cell's atoms again at its volume, to 0.003 eV/Å, and found its force constants by perturbation theory, at 500 eV and the k-point (¼, ¼, ¼). They were interpolated to 4×4×4 wavevectors, with the long-ranged forces of the Born charges. A mode's diffusivity sums its couplings to the others by the heat flux, and we gave that sum's delta function a Gaussian's standard deviation of 1.8 meV, which is four spacings of the lower half of the modes. The modes have Bose–Einstein statistics, and the structure is frozen at every temperature. Anharmonicity, the long free paths of sound waves, any electrons' heat and a film's interfaces are left out.", "known_error": "It failed its check, and can read far too low. For 17 films of silicon nitride, silicon and carbon at room temperature, it gave a median 0.7 of the measured value, and 0.4 to 1.0 for eight in ten. It told them apart no better than one constant does. Hydrogenated silicon came out at a third of the measured value, and a bulk diamond-like carbon at under a tenth. Three carbon films read 0.8 to 1.5 at room temperature, and 0.4 to 0.9 at 100 K.", "at_300_k_w_per_m_k": 0.724, "along_x_y_and_z_at_300_k_w_per_m_k": [0.711, 0.79, 0.671], "by_temperature_w_per_m_k": {"100 K": 0.321, "150 K": 0.471, "200 K": 0.58, "250 K": 0.662, "300 K": 0.724, "400 K": 0.809, "500 K": 0.861, "600 K": 0.894}}, "dielectric_response": {"method": "Perturbation theory in r²SCAN+rVV10 by our DFT code, on a shifted 2×2×2 mesh, with the ions' part from the harmonic modes at Γ. One soft mode can dominate that part in a cell.", "known_error": "These weren't checked against measurements, and defect levels in a quenched cell's gap can inflate them. In 16 cells the electronic constant was a median 7% above that of a method in VASP, and the static one 11%.", "electronic_dielectric_constant": 3.67, "static_dielectric_constant": 5.51, "mean_born_charges_e": {"C": -0.66, "H": 0.0, "N": -2.32, "Si": 2.71}}, "notes_on_the_results": {"remarks": ["The cells together hold free molecules, which a real film might lose: 4 CH4."]}, "run_times": ["r²SCAN+rVV10 relaxation, perturbation theory with a field and Allen–Feldman sums in our DFT code (140 atoms): 939 s on 16 vCPUs (AMD EPYC)."]}